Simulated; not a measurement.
{"series": "Guests making the same hops into vacancies of amorphous Ti₃₅Al₁₅N₅₀, in which only the guest changes", "guest": "Bi", "host": "amorphous Ti₃₅Al₁₅N₅₀", "what": "One Bi atom on a site of Ti, hopping into a vacancy of that site's element beside it. A real glass needn't diffuse by vacancies, which can close up, above all when it's warm.", "method": "Plane-wave PAW DFT in our DFT code, in neutral cells at the host's own lattice, with a Gaussian smearing of 0.1 eV and no vibrational terms. r²SCAN relaxed the atoms to about 0.025 eV/Å, and ran climbing-image elastic bands to 0.06, at the one k-point (¼, ¼, ¼) and without the program's default test that a top has only one unstable direction. Its energies are single points with a search for lower electronic states, on a shifted 2×2×2 mesh, with a smooth cutoff centred on 510 eV, and are extrapolated to no smearing. PBEsol and RPBE have the same structures, scaled to the host's volume in that functional, with no relaxation or search of their own, so a very low barrier can come out negative. They start from r²SCAN's state, or for a foreign guest from V to Ni afresh, with a moment on it.", "search": "The learned potential PET-MAD-S 1.6 tried 24 random vacancies, each with up to three of its nearest like atoms. 23 stayed open at both ends of a hop with a barrier, and each took its easiest such hop. r²SCAN ran 12 of them for the host's own atom, and these are among those that it confirmed. So they aren't a fair sample of all its sites, and probably favour that atom over a guest. A guest starts from that atom's band. The potential also relaxed three bowed paths for it, and r²SCAN ran the lowest that went another way, if that was about as low. Other neighbours' hops, and the vacancy's way back round the guest, weren't tried.", "definitions": "The substitution energy is that of exchanging a host atom for the guest, with both elements as reservoirs. It and the binding count from any lower state to which the host relaxed once its atom was put back (host_settled_by_eV). A vacancy's formation energy is against its own element too. The binding is positive where the guest makes the vacancy cheaper to form. The barrier is the path's top over its start. The activation over the host's own atom is the guest's barrier, less that atom's on the same hop and less the binding. An element's reference is its crystal, relaxed in each functional: rhombohedral Bi; hexagonal close-packed Ti. A rate is (kT/h) exp(−barrier/kT), with that prefactor assumed, for a guest that is already at the start. It ignores the hop back, and so is no rate of diffusion. Neighbours lie within 0.45 Å of the sum of the two covalent radii. Charges and volumes are Bader's, and are null where the program warned of unstable basins at or beside the guest, and for Be, whose charges proved erratic. Moments are Hirshfeld's, and in a host that is otherwise no magnet a small one on the cell alone may be an artefact. atoms_near lists those within 3.6 Å of the guest, by their x, y and z from it in Å. band is at the one k-point, and gives each image's distance of the guest from its start in Å, and its energy in eV. Of the other bands, an unfinished one was usually stopped as too high, so its top is no saddle, and one to no well ends under 0.05 eV below its top. band's_warnings are the program's own codes. estimated_change_at_a_relaxed_volume_eV comes from the pressures and the bulk modulus, and isn't included in any value.", "lab_check": "This sort of host hasn't been checked. In metallic glasses, changes between guests in the main method's mean activation over the host's own atom missed those in measured activation energies of diffusion by 105% of their size.", "known_errors": "Sites differ, and one guest's barriers in one host scatter by a median 60% of their mean. A missed path leaves a barrier too high. Twice as many bowed paths from another seed moved 48 barriers by a mean of 0.000 eV (0.0% of their mean size). Going from the one k-point to the mesh moved 1309 barriers of voids and vacancies by a mean of 0.05 eV (5% of their mean size), and a 3×3×3 mesh then moved 16 voids' barriers by a mean of 0.02 eV (1% of their mean size). VASP's r²SCAN, on the same structures, differed from 23 barriers by a mean of 0.005 eV (0.5% of their mean size). The test of a top's order left 13 voids' barriers unchanged, 12 of them in metallic glasses. Three more, in trial cells of nitrides, gave no comparison, as the repeat found a lower start. No larger cell was tried.", "the_host": {"cells": "3 periodic cells with no surface, chosen from four or five for a low energy and no strong Bragg peak, though so small a cell can be partly ordered or demixed. Learned potentials quenched them from the melt (NEP89, under 1 GPa, at about 400 K/ps; PET-MAD-S 1.6 at about 200 K/ps), with springs to keep hot anions from pairing. The learned PET-MAD-S 1.6 annealed each briefly and kept whichever of 430 or more local disturbances, swaps of unlike atoms among them, lowered it, and r²SCAN relaxed it to about zero stress. Such a glass can still settle further, and a deposited film can be more porous, less pure or crystalline.", "atoms_in_a_cell": {"Al": 18, "N": 60, "Ti": 42}, "in_r²SCAN_without_spin": {"density_g_cm3": 4.16, "one_cell's_rough_bulk_modulus_GPa": 170, "states_at_the_Fermi_level_per_eV_and_atom": 0.29, "mean_Bader_charges_e": {"Al": 2.34, "N": -1.94, "Ti": 1.77}}}, "over_the_hops": {"on_Ti_sites": {"substitution_energy_eV": {"count": 4, "mean": {"r²SCAN": 5.24, "PBEsol": 4.96, "RPBE": 4.82}, "r²SCAN's_range": [4.24, 6.63], "r²SCAN's_standard_error": 0.53, "methods'_agreement_beyond_0.05_eV": {"on_each_member's_sign": {"agree": 4, "disagree": 0}, "on_each_pair's_order": {"agree": 6, "disagree": 0}}}, "activation_over_the_host's_own_atom_eV": {"count": 1, "mean": {"r²SCAN": -1.11, "PBEsol": -1.24, "RPBE": -0.89}, "methods'_agreement_beyond_0.05_eV": {"on_each_member's_sign": {"agree": 1, "disagree": 0}}}}}, "hops": [{"hop": 1, "cell": 1, "between_sites_of": "Ti", "no_barrier": "From both sites the guest relaxed to within 1 Å of one place, so it makes no hop between them.", "no_binding": "The guest's places with and without the vacancy are 1.0 Å apart, so the difference between two sites might count as binding.", "doubts": ["At the start, the guest lies over 1 Å from its place in the hop of the host's own atom."], "substitution_energy_eV": {"r²SCAN": 4.59, "PBEsol": 4.43, "RPBE": 4.37}, "barrier_of_the_host's_own_atom_eV": {"r²SCAN": 0.31, "PBEsol": 0.4, "RPBE": 0.37}, "vacancy's_formation_energy_with_no_guest_eV": {"r²SCAN": 3.22, "RPBE": 2.9}, "in_r²SCAN": {"with_no_vacancy": {"distance_from_the_site_Å": 0.8, "neighbours": {"Al": {"count": 1, "shortest_Å": 2.99, "mean_Å": 2.99}, "N": {"count": 2, "shortest_Å": 2.37, "mean_Å": 2.47}, "Ti": {"count": 7, "shortest_Å": 2.71, "mean_Å": 3.08}}, "charge_e": 0.13, "volume_Å³": 24.8, "moment_μB": 0.0, "cell's_moment_μB": 0.7}, "at_the_start": {"neighbours": {"Al": {"count": 1, "shortest_Å": 3.1, "mean_Å": 3.1}, "N": {"count": 2, "shortest_Å": 2.23, "mean_Å": 2.4}, "Ti": {"count": 5, "shortest_Å": 2.84, "mean_Å": 3.24}}, "charge_e": 0.88, "volume_Å³": 23.8, "moment_μB": 0.0, "atoms_near": "N 0.56 1.05 1.88; N -0.82 1.80 -1.66; N -0.44 -2.51 -0.86; N -2.81 -0.15 -0.29; Ti 1.33 1.57 -1.96; N 1.03 -0.33 -2.83; N -0.12 -2.03 2.32; Al -2.17 0.39 -2.18; N 2.71 -1.15 1.15; Al 0.00 -1.84 -2.62; Ti 2.43 0.67 2.01; Ti -0.06 -0.27 3.29; Ti 3.36 0.03 -0.32; Ti -0.81 2.32 2.41; Ti -0.81 -3.32 0.94"}}}, {"hop": 2, "cell": 1, "between_sites_of": "Ti", "no_barrier": "From both sites the guest relaxed to within 1 Å of one place, so it makes no hop between them.", "no_binding": "Beside the vacancy the guest led to an arrangement that is lower for the host's own atom too, and that gain would count as binding.", "doubts": ["Some of these results are doubtful; see the notes after them."], "substitution_energy_eV": {"r²SCAN": 4.24, "PBEsol": 3.85, "RPBE": 3.92}, "barrier_of_the_host's_own_atom_eV": {"r²SCAN": 0.92, "PBEsol": 0.98, "RPBE": 0.81}, "in_r²SCAN": {"with_no_vacancy": {"distance_from_the_site_Å": 0.0, "neighbours": {"Al": {"count": 2, "shortest_Å": 2.67, "mean_Å": 2.88}, "N": {"count": 2, "shortest_Å": 2.33, "mean_Å": 2.42}, "Ti": {"count": 5, "shortest_Å": 3.01, "mean_Å": 3.25}}, "charge_e": 0.3, "volume_Å³": 26.4, "moment_μB": 0.0, "cell's_moment_μB": 0.4}, "at_the_start": {"neighbours": {"Al": {"count": 2, "shortest_Å": 2.65, "mean_Å": 2.86}, "N": {"count": 2, "shortest_Å": 2.37, "mean_Å": 2.45}, "Ti": {"count": 4, "shortest_Å": 3.04, "mean_Å": 3.17}}, "charge_e": 0.07, "volume_Å³": 29.2, "moment_μB": 0.0, "cell's_moment_μB": 0.4, "atoms_near": "N 1.34 0.31 1.93; N -0.59 1.21 -2.14; Al -1.34 -2.26 -0.35; N -1.47 1.98 1.07; Ti -0.82 2.79 -0.88; Al 2.83 -0.53 1.06; Ti 1.26 -2.58 -1.29; Ti -0.67 -0.58 -3.05; N 2.57 -2.05 0.04; Ti -1.21 1.04 2.90; N 1.21 -1.39 -3.07"}}, "notes_on_the_results": {"doubts": ["At the start, a host atom lies over 1 Å from its place in the hop of the host's own atom."]}}, {"hop": 3, "cell": 2, "between_sites_of": "Ti", "left_the_site": "With no vacancy beside it, the guest slid 1.8 Å off the site.", "doubts": ["At the start, the guest lies over 1 Å from its place in the hop of the host's own atom."], "substitution_energy_eV": {"r²SCAN": 5.5, "PBEsol": 5.5, "RPBE": 5.13}, "activation_over_the_host's_own_atom_eV": {"r²SCAN": -1.11, "PBEsol": -1.24, "RPBE": -0.89}, "barrier_of_the_host's_own_atom_eV": {"r²SCAN": 0.62, "PBEsol": 0.72, "RPBE": 0.52}, "vacancy's_formation_energy_with_no_guest_eV": {"r²SCAN": 2.84, "PBEsol": 3.07, "RPBE": 2.36}, "in_r²SCAN": {"with_no_vacancy": {"distance_from_the_site_Å": 1.8, "neighbours": {"Al": {"count": 2, "shortest_Å": 2.75, "mean_Å": 2.93}, "N": {"count": 1, "shortest_Å": 2.09, "mean_Å": 2.09}, "Ti": {"count": 6, "shortest_Å": 2.73, "mean_Å": 3.04}}, "charge_e": -0.11, "volume_Å³": 25.9, "moment_μB": 0.0}, "at_the_start": {"neighbours": {"Al": {"count": 1, "shortest_Å": 2.63, "mean_Å": 2.63}, "N": {"count": 2, "shortest_Å": 2.15, "mean_Å": 2.18}, "Ti": {"count": 6, "shortest_Å": 2.8, "mean_Å": 3.16}}, "charge_e": 0.74, "volume_Å³": 23.6, "moment_μB": 0.0, "atoms_near": "N -0.86 -1.91 -0.51; N -0.32 1.86 -1.15; Al 2.03 1.23 1.12; N 0.35 1.72 2.00; Ti -1.61 0.84 2.14; N -2.70 -0.11 -1.33; Ti -2.65 -1.55 0.25; N 2.85 0.99 -0.69; N -2.32 2.07 0.69; Ti -1.47 -1.68 -2.28; Ti -1.72 1.28 -2.41; Ti -0.73 3.18 0.40; N -0.80 -1.01 3.03; N 2.22 -0.24 2.44; Ti 0.58 -3.23 -0.78; N -0.64 -0.18 -3.36; N -3.05 -0.25 1.55; Al 0.64 0.16 3.43"}, "at_the_top": {"neighbours": {"Al": {"count": 1, "shortest_Å": 2.69, "mean_Å": 2.69}, "N": {"count": 2, "shortest_Å": 2.16, "mean_Å": 2.2}, "Ti": {"count": 6, "shortest_Å": 3.0, "mean_Å": 3.19}}, "charge_e": 0.63, "volume_Å³": 25.2, "moment_μB": 0.0, "atoms_near": "N -1.13 -1.83 -0.20; N -0.50 1.99 -0.91; Al 1.80 1.39 1.44; N 2.60 1.14 -0.39; N 0.15 1.85 2.27; Ti -1.72 0.92 2.28; Ti -1.69 -1.57 -1.99; N -2.94 0.01 -1.06; Ti 0.38 -3.11 -0.52; Ti -1.93 1.39 -2.12; N -0.86 -0.06 -3.09; Ti -2.88 -1.47 0.52; N 2.01 -0.12 2.70; N -2.50 2.17 0.91; Ti -0.90 3.28 0.64; N -1.00 -0.89 3.29; Al 2.03 -1.97 2.22"}, "moving_most_across_the_top": "the guest", "at_the_end": {"neighbours": {"N": {"count": 4, "shortest_Å": 2.11, "mean_Å": 2.3}, "Ti": {"count": 6, "shortest_Å": 3.1, "mean_Å": 3.19}}, "charge_e": 1.48, "volume_Å³": 19.8, "moment_μB": 0.0, "cell's_moment_μB": 0.5}, "jump_Å": 2.3, "neighbours_left_behind": 6, "other_atoms_that_moved_over_1_Å": [], "band": [[0.0, 0.0], [0.3, 0.06], [0.8, -0.15], [1.0, -0.45], [1.3, -0.69], [1.5, -0.65], [1.8, -0.55], [2.1, -0.72], [2.2, -0.78], [2.3, -0.69], [2.3, -0.69]], "band's_warnings": ["neb_end_point"], "moved_with_spin": false, "rise_in_the_cell's_pressure_from_start_to_top_GPa": -0.18, "estimated_change_at_a_relaxed_volume_eV": {"barrier": 0.01}}}, {"hop": 4, "cell": 3, "between_sites_of": "Ti", "no_barrier": "From both sites the guest relaxed to within 1 Å of one place, so it makes no hop between them.", "no_binding": "The guest's places with and without the vacancy are 1.2 Å apart, so the difference between two sites might count as binding.", "doubts": ["Some of these results are doubtful; see the notes after them."], "substitution_energy_eV": {"r²SCAN": 6.63, "PBEsol": 6.05, "RPBE": 5.87}, "barrier_of_the_host's_own_atom_eV": {"r²SCAN": 0.59, "PBEsol": 0.45, "RPBE": 0.56}, "vacancy's_formation_energy_with_no_guest_eV": {"r²SCAN": 2.75, "PBEsol": 3.31, "RPBE": 2.3}, "in_r²SCAN": {"with_no_vacancy": {"distance_from_the_site_Å": 0.3, "neighbours": {"Al": {"count": 3, "shortest_Å": 2.94, "mean_Å": 3.0}, "N": {"count": 5, "shortest_Å": 2.2, "mean_Å": 2.38}, "Ti": {"count": 4, "shortest_Å": 2.9, "mean_Å": 3.18}}, "charge_e": 1.5, "volume_Å³": 17.3, "moment_μB": 0.0, "cell's_moment_μB": 0.0}, "at_the_start": {"neighbours": {"Al": {"count": 1, "shortest_Å": 3.02, "mean_Å": 3.02}, "N": {"count": 3, "shortest_Å": 2.17, "mean_Å": 2.24}, "Ti": {"count": 4, "shortest_Å": 3.2, "mean_Å": 3.3}}, "charge_e": 1.53, "volume_Å³": 19.7, "moment_μB": 0.0, "cell's_moment_μB": 0.3, "atoms_near": "N 1.87 1.10 0.03; N 0.53 0.27 2.19; N -0.64 2.08 -0.70; N 1.08 -1.55 -1.86; N 0.00 -2.86 0.62; Al 1.66 1.74 1.83; Ti 1.29 2.86 -0.65; N -2.10 -2.25 -0.91; Al -2.93 -0.64 -1.18; Ti -0.24 -0.80 -3.11; Ti -0.30 -2.95 -1.41; N -3.30 0.29 0.38; Al -0.98 -0.33 3.17; N -1.80 2.02 2.14; Al -1.78 2.93 0.50; Ti 1.63 -1.23 2.83; Ti -1.84 -2.82 1.08; N -2.08 -0.19 -2.87"}}, "notes_on_the_results": {"doubts": ["At the start, a host atom lies over 1 Å from its place in the hop of the host's own atom."]}}], "run_times": ["r²SCAN relaxations and elastic bands in our DFT code, for a hop into a vacancy, 4 runs (119 atoms): 36 to 44 s each on one H200.", "searches for lower electronic states, and single points in r²SCAN, PBEsol and RPBE, in our DFT code, 6 runs (119 to 120 atoms): 34 to 154 s each on one H200.", "a search for paths on the learned potential PET-MAD-S 1.6, 4 runs (119 atoms): 74 to 741 s each on 4 vCPUs (AMD EPYC).", "r²SCAN relaxations and elastic bands in our DFT code, for a hop into a vacancy, 4 runs (119 atoms): 19 to 33 s each on one H100.", "searches for lower electronic states, and single points in r²SCAN, PBEsol and RPBE, in our DFT code, 9 runs (119 to 120 atoms): 36 to 112 s each on one H100.", "r²SCAN relaxations in our DFT code, of a guest on the host's site, 4 runs (120 atoms): 150 to 232 s each on 8 vCPUs (AMD EPYC 9755).", "r²SCAN relaxation of an element's crystal in our DFT code, 2 runs (2 atoms): 12 to 18 s each on 8 vCPUs (AMD EPYC).", "PBEsol relaxation of an element's crystal in our DFT code, 2 runs (2 atoms): 8 to 12 s each on 8 vCPUs (AMD EPYC).", "RPBE relaxation of an element's crystal in our DFT code, 2 runs (2 atoms): 8 to 13 s each on 8 vCPUs (AMD EPYC)."]}